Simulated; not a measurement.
{"formula": "Co2ZnB", "space_group": "C2/m", "property": "magnetocrystalline anisotropy and orbital moments", "method": {"name": "r²SCAN with spin–orbit coupling, in the projected form, by second variation, summed by tetrahedra, without the spins' canting", "program": "dft", "known_error": "On 20 ferromagnetic metals in our tests, given their measured structures and orders, it had the measured easy direction for 16 and the anisotropy constant within a factor of two for 10, but another order can reverse its sign. r²SCAN has no unique form for spins that can tilt. On 60 random magnets with small cells, in the DFT code but with smearing, older PAW data and coarser k-meshes, the spin–orbit part in its multicollinear form, which we trust less, differed from the projected form's by a median of 21%, and had the other sign for 6."}, "notes": ["The anisotropy is for 0 K, and includes the dipolar energy. We haven't tested the orbital moments against measurements.", "The remaining notes are on the crystal's structure and ground state.", "r²SCAN puts the magnetic metals Cr, Fe and Co too low in energy beside many of their compounds, so one that has been made can seem unstable, most of all where that element is among its competing phases.", "r²SCAN can give a metal moments that are too large, or that the real one lacks, and can choose the wrong order."], "structure": {"cell": {"a": 9.645, "b": 2.762, "c": 5.961, "beta": 94.83}, "sites": [["Co", "4i", 0.0437, 0, 0.3077], ["Co", "4i", 0.2297, 0, 0.6593], ["Zn", "4i", 0.3711, 0, 0.0311], ["B", "4i", 0.4107, 0, 0.4404]], "relaxed_in": "r²SCAN", "starting_structure": "a calculated one from the Alexandria database"}, "values": {"anisotropy_constant_MJ_per_m3": 0.0003, "anisotropy_energy_meV_per_magnetic_atom": 0.0, "hard_axis": "[3 0 −4]", "direction_is_clear_of_the_k_point_error": false, "orbital_moments_μB": {"spins along b": {"Co1": 0.045, "Co2": 0.055, "B": -0.001}, "spins along [0.53 0 1]": {"Co1": 0.029, "Co2": 0.049, "B": -0.002}}}, "ground_state": {"method": "r²SCAN", "program": "dft", "energy_above_hull_meV_per_atom": 42, "magnetic_order": "antiferromagnetic"}, "notes_on_the_results": {"notes": ["In the calculated order, spins are parallel out to 2.76 Å, and opposed in all of the Co1–Co1 pairs at 3.69 Å and in none at 3.73 Å. An element's sites are numbered as they come in the structure. The real crystal's pattern can be another.", "Spin–orbit coupling is added to the collinear state by second variation. In r²SCAN the spin moments within atomic spheres are Co1 ±1.01, Co2 ±1.29, B ±0.04 μB.", "The easiest direction comes out as b. Spins along [0.53 0 1] cost 0.0000 meV per magnetic atom more, and along [3 0 −4], the hardest, 0.1392. The barrier between the first two is K = 0.000 MJ/m³, to within about 0.026 from the k-points and how they are summed. K is too near its error, so which direction is easier isn't settled.", "In meV per magnetic atom, the energy along [0.53 0 1] less that along b is made of −0.0165 from spin–orbit coupling in second variation with smearing, +0.0008 from removing the smearing and +0.0158 from the dipolar fields between the atoms (without a sample's shape). Half the change in each element's spin–orbit energy is Co −0.0043, Zn −0.0109, B +0.0000. That splits what two elements cause together equally between them, and would add up to the first part if second order were exact.", "Orbital moments are means over a site's atoms, projected on orthogonalised (Löwdin) atomic orbitals, in second variation, and positive where parallel to the atom's spin.", "The dipolar part is summed over the spin density of the run without spin–orbit coupling. It leaves out each atom's field on itself, taking an atom to be all the points that lie nearest to it. With touching spheres as the atoms, it would be +0.0156 meV per magnetic atom, in place of +0.0158.", "In its projected form, r²SCAN sees the spin density only along the direction that is being tested, so a tilt of the spins away from that direction has no exchange field. Symmetry lets the spins cant when they lie along some of these directions. The projected form leaves out the energy of that canting, which can exceed the whole anisotropy, and reverse its sign.", "The finest k-mesh has 2,400 points. The directions' energies are summed on it by tetrahedra, which have no smearing but converge more slowly with the k-mesh. The density, the spin and orbital moments and the elements' shares have a Gaussian smearing of 0.1 eV. The PAW data and the cutoff, of 561 eV, are the defaults of the DFT code."]}, "run_times": {"this_property": ["r²SCAN single point (16 atoms, 300 k-points, spin-polarised): 36 s on 8 vCPUs (Intel Xeon).", "NumPy and SciPy, dipolar sum over the spin density: 5 s on 8 vCPUs (Intel Xeon).", "r²SCAN single point with force-theorem magnetic anisotropy, continued from the converged state (16 atoms, 300 k-points, 2,400-point k-mesh for the non-self-consistent bands, spin-polarised): 5.2 min on 8 vCPUs (Intel Xeon).", "Together these used 47 vCPU-minutes."]}}